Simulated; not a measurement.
{"series": "Ions by the loss of F from MnFₙ, in the gas", "what_changes": "the number of F ligands, n", "about": "These values are gathered from the members' own records, and the series may have further members that aren't given here. A pair of members is compared in the methods that have both. The methods disagree on it if two put it in opposite orders, each by more than any stated margin, and it's otherwise too close to tell if one is within that margin. Signs are counted likewise. A percentage is null where the mean size is within the margin. Agreement between methods doesn't show that they're right.", "quantities": [{"quantity": "the threshold at 0 K of dissociative attachment, with the electron on what is lost, in eV", "methods_and_checks": ["A threshold is the least energy that an electron has to bring for the parts at rest, with no barrier or resonance calculated, and a negative one means that the step gives out energy. Single points in PySCF, in a triple-zeta basis with diffuse functions (quadruple zeta for CCSD(T)), on ωB97X-D3(BJ) structures, with a shared spin–orbit shift and, unless the value is vertical, zero-point energy. A member may never have been made. Each ion has the lowest form that any start reached. Other isomers weren't searched for, and may lie lower. Thresholds of attachment aren't checked against measurements."], "members": [{"member": "e⁻ + MnF → Mn + F⁻", "ωB97M-V": 1.07, "PBE0-D3(BJ)": 1.52, "r²SCAN-D4": 1.88, "B2GP-PLYP-D3(BJ)": 1.15, "CCSD(T)": 1.27}, {"member": "e⁻ + MnF2 → MnF + F⁻", "ωB97M-V": 2.25, "PBE0-D3(BJ)": 2.2, "r²SCAN-D4": 2.26, "B2GP-PLYP-D3(BJ)": 2.18, "CCSD(T)": 2.25}, {"member": "e⁻ + MnF3 → MnF2 + F⁻", "ωB97M-V": -0.19, "PBE0-D3(BJ)": -0.12, "r²SCAN-D4": 0.32, "B2GP-PLYP-D3(BJ)": -0.43, "CCSD(T)": -0.29}, {"member": "e⁻ + MnF4 → MnF3 + F⁻", "note": "CCSD(T) is unsure, since its triples move it by 0.64 eV for this value.", "ωB97M-V": -1.08, "PBE0-D3(BJ)": -0.93, "r²SCAN-D4": -0.21, "B2GP-PLYP-D3(BJ)": -1.06, "CCSD(T)": -1.01}], "agreement": {"margin": 0.05, "all methods": {"on_each_member's_sign": {"agree": 3, "disagree": 1}, "on_each_pair's_order": {"agree": 6, "disagree": 0}}, "PBE0-D3(BJ) against ωB97M-V": {"on_each_member's_sign": {"agree": 4, "disagree": 0}, "on_each_pair's_order": {"agree": 6, "disagree": 0}, "mean_difference": 0.155, "mean_absolute_difference_as_percent_of_the_mean_size": 15.7, "mean_absolute_difference_in_changes_between_members_as_percent_of_their_mean_size": 14.0}, "r²SCAN-D4 against ωB97M-V": {"on_each_member's_sign": {"agree": 3, "disagree": 1}, "on_each_pair's_order": {"agree": 6, "disagree": 0}, "mean_difference": 0.55, "mean_absolute_difference_as_percent_of_the_mean_size": 47.9, "mean_absolute_difference_in_changes_between_members_as_percent_of_their_mean_size": 25.6}, "B2GP-PLYP-D3(BJ) against ωB97M-V": {"on_each_member's_sign": {"agree": 4, "disagree": 0}, "on_each_pair's_order": {"agree": 6, "disagree": 0}, "mean_difference": -0.0525, "mean_absolute_difference_as_percent_of_the_mean_size": 8.9, "mean_absolute_difference_in_changes_between_members_as_percent_of_their_mean_size": 9.3}, "CCSD(T) against ωB97M-V": {"on_each_member's_sign": {"agree": 4, "disagree": 0}, "on_each_pair's_order": {"agree": 6, "disagree": 0}, "mean_difference": 0.0425, "mean_absolute_difference_as_percent_of_the_mean_size": 8.1, "mean_absolute_difference_in_changes_between_members_as_percent_of_their_mean_size": 8.6}}}, {"quantity": "the threshold at 0 K of dissociative ionisation, in eV", "methods_and_checks": ["A threshold is the least energy that an electron has to bring for the parts at rest, with no barrier or resonance calculated, and a negative one means that the step gives out energy. Single points in PySCF, in a triple-zeta basis with diffuse functions (quadruple zeta for CCSD(T)), on ωB97X-D3(BJ) structures, with a shared spin–orbit shift and, unless the value is vertical, zero-point energy. A member may never have been made. Each ion has the lowest form that any start reached. Other isomers weren't searched for, and may lie lower. The check that follows covers only the members that are marked as within it. On 16 measured thresholds of dissociative ionisation (of halomethanes, three hydrides and three carbonyls), ωB97M-V is off by a mean of 0.25 eV (2.1%), which passes the limit of 3% that was set beforehand, as do its trends."], "members": [{"member": "e⁻ + MnF → Mn⁺ + F + 2 e⁻", "ωB97M-V": 11.96, "PBE0-D3(BJ)": 11.86, "r²SCAN-D4": 12.13, "B2GP-PLYP-D3(BJ)": 11.86, "CCSD(T)": 12.02}, {"member": "e⁻ + MnF2 → MnF⁺ + F + 2 e⁻", "ωB97M-V": 13.51, "PBE0-D3(BJ)": 13.47, "r²SCAN-D4": 13.67, "B2GP-PLYP-D3(BJ)": 13.52, "CCSD(T)": 13.65}, {"member": "e⁻ + MnF3 → MnF2⁺ + F + 2 e⁻", "ωB97M-V": 14.28, "PBE0-D3(BJ)": 14.17, "r²SCAN-D4": 14.28, "B2GP-PLYP-D3(BJ)": 14.24, "CCSD(T)": 14.39}, {"member": "e⁻ + MnF4 → MnF3⁺ + F + 2 e⁻", "ωB97M-V": 14.18, "PBE0-D3(BJ)": 14.0, "r²SCAN-D4": 14.23, "B2GP-PLYP-D3(BJ)": 14.01, "CCSD(T)": 14.18}], "agreement": {"margin": 0.05, "all methods": {"on_each_member's_sign": {"agree": 4, "disagree": 0}, "on_each_pair's_order": {"agree": 5, "disagree": 0, "too_close_to_tell": 1}}, "PBE0-D3(BJ) against ωB97M-V": {"on_each_member's_sign": {"agree": 4, "disagree": 0}, "on_each_pair's_order": {"agree": 6, "disagree": 0}, "mean_difference": -0.107, "mean_absolute_difference_as_percent_of_the_mean_size": 0.8, "mean_absolute_difference_in_changes_between_members_as_percent_of_their_mean_size": 5.6}, "r²SCAN-D4 against ωB97M-V": {"on_each_member's_sign": {"agree": 4, "disagree": 0}, "on_each_pair's_order": {"agree": 5, "disagree": 0, "too_close_to_tell": 1}, "mean_difference": 0.095, "mean_absolute_difference_as_percent_of_the_mean_size": 0.7, "mean_absolute_difference_in_changes_between_members_as_percent_of_their_mean_size": 8.1}, "B2GP-PLYP-D3(BJ) against ωB97M-V": {"on_each_member's_sign": {"agree": 4, "disagree": 0}, "on_each_pair's_order": {"agree": 6, "disagree": 0}, "mean_difference": -0.075, "mean_absolute_difference_as_percent_of_the_mean_size": 0.6, "mean_absolute_difference_in_changes_between_members_as_percent_of_their_mean_size": 7.9}, "CCSD(T) against ωB97M-V": {"on_each_member's_sign": {"agree": 4, "disagree": 0}, "on_each_pair's_order": {"agree": 6, "disagree": 0}, "mean_difference": 0.0775, "mean_absolute_difference_as_percent_of_the_mean_size": 0.6, "mean_absolute_difference_in_changes_between_members_as_percent_of_their_mean_size": 6.2}}}, {"quantity": "the threshold at 0 K of dissociative attachment, with the electron on what remains, in eV", "methods_and_checks": ["A threshold is the least energy that an electron has to bring for the parts at rest, with no barrier or resonance calculated, and a negative one means that the step gives out energy. Single points in PySCF, in a triple-zeta basis with diffuse functions (quadruple zeta for CCSD(T)), on ωB97X-D3(BJ) structures, with a shared spin–orbit shift and, unless the value is vertical, zero-point energy. A member may never have been made. Each ion has the lowest form that any start reached. Other isomers weren't searched for, and may lie lower. Thresholds of attachment aren't checked against measurements."], "members": [{"member": "e⁻ + MnF2 → MnF⁻ + F", "ωB97M-V": 4.25, "PBE0-D3(BJ)": 4.39, "r²SCAN-D4": 4.6, "B2GP-PLYP-D3(BJ)": 4.36, "CCSD(T)": 4.38}, {"member": "e⁻ + MnF3 → MnF2⁻ + F", "note": "In the reference determinant of CCSD(T), MnF2⁻ is a mixture of spins (⟨S²⟩ is 6.52, against 6.00 for a pure quintet), which makes CCSD(T) and B2GP-PLYP-D3(BJ) less sure.", "ωB97M-V": 1.91, "PBE0-D3(BJ)": 2.12, "r²SCAN-D4": 2.62, "B2GP-PLYP-D3(BJ)": 1.99, "CCSD(T)": 2.06}, {"member": "e⁻ + MnF4 → MnF3⁻ + F", "note": "CCSD(T) is unsure, since its triples move it by 1.15 eV for this value.", "ωB97M-V": -1.23, "PBE0-D3(BJ)": -1.03, "r²SCAN-D4": 0.21, "B2GP-PLYP-D3(BJ)": -1.39, "CCSD(T)": -1.28}], "agreement": {"margin": 0.05, "all methods": {"on_each_member's_sign": {"agree": 2, "disagree": 1}, "on_each_pair's_order": {"agree": 3, "disagree": 0}}, "PBE0-D3(BJ) against ωB97M-V": {"on_each_member's_sign": {"agree": 3, "disagree": 0}, "on_each_pair's_order": {"agree": 3, "disagree": 0}, "mean_difference": 0.183, "mean_absolute_difference_as_percent_of_the_mean_size": 7.4, "mean_absolute_difference_in_changes_between_members_as_percent_of_their_mean_size": 1.3}, "r²SCAN-D4 against ωB97M-V": {"on_each_member's_sign": {"agree": 2, "disagree": 1}, "on_each_pair's_order": {"agree": 3, "disagree": 0}, "mean_difference": 0.833, "mean_absolute_difference_as_percent_of_the_mean_size": 33.8, "mean_absolute_difference_in_changes_between_members_as_percent_of_their_mean_size": 19.9}, "B2GP-PLYP-D3(BJ) against ωB97M-V": {"on_each_member's_sign": {"agree": 3, "disagree": 0}, "on_each_pair's_order": {"agree": 3, "disagree": 0}, "mean_difference": 0.01, "mean_absolute_difference_as_percent_of_the_mean_size": 4.7, "mean_absolute_difference_in_changes_between_members_as_percent_of_their_mean_size": 4.9}, "CCSD(T) against ωB97M-V": {"on_each_member's_sign": {"agree": 3, "disagree": 0}, "on_each_pair's_order": {"agree": 3, "disagree": 0}, "mean_difference": 0.0767, "mean_absolute_difference_as_percent_of_the_mean_size": 4.5, "mean_absolute_difference_in_changes_between_members_as_percent_of_their_mean_size": 3.6}}}]}